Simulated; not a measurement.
{"formula": "Rb2CmBr6", "space_group": "P-3m1", "property": "relaxed structure and formation energy", "method": {"name": "r²SCAN+rVV10", "program": "dft", "known_error": "On compounds of Pa to Cm in our tests, with or without rVV10, it missed over 50 measured formation enthalpies by 0.07 to 0.08 eV per atom and 147 volumes by 2.2% on average."}, "notes": ["DFT took every step of the relaxation. No distortion of lower symmetry was looked for, except any that an order of spins or orbitals brings, so the crystal may be unstable against one.", "The values with spin–orbit coupling rest on a further run, with no atom moved and the spins started along c. All the others leave it out. With Pa to Cm we haven't tested the coupling's effect on the formation energy against measurement, and it can differ much between functionals and between programs.", "The hull is built from a list of measured and predicted phases of these elements, in the same method. Most of those were relaxed by a learned potential and then loosely by DFT, which in a few left the potential's cell as it was.", "In our tests the cohesive energies of Th to Cm missed by up to 1 eV per atom.", "The density takes Cm's mass number as 247.", "The states at the Fermi level are averaged over about 0.1 eV.", "Nearly all the compounds of Cm from which the hull is built are copies of like elements' compounds, so a missing competing phase is likelier than usual.", "A partly filled 5f shell has several states in r²SCAN, and a calculation can end in one that is up to 0.1 eV per atom above the lowest, with another gap and another ranking of the magnetic orders.", "The moments on curium are the spins alone, without the orbital moment, which opposes the spin and is usually as large or larger. The real moments on curium, and their order, may be quite different, or they may vanish.", "Curium has no stable isotope, so this crystal is radioactive."], "caution": "Some of these results are doubtful; see the notes after them.", "values": {"formation_energy_eV_per_atom": -1.743, "energy_above_hull_meV_per_atom": 111, "cohesive_energy_eV_per_atom": 3.38, "band_gap_eV": 0.0, "states_at_fermi_level_per_eV_per_atom": 0.67, "unenhanced_sommerfeld_coefficient_mJ_per_K2_per_mol_of_atoms": 1.59, "density_g_per_cm3": 4.84, "volume_Å3_per_atom": 34.18, "magnetic_order": "ferromagnetic", "kind_of_order_is_decided_in_this_method": true, "net_moment_μB_per_formula_unit": 6.0, "formation_energy_with_spin_orbit_eV_per_atom": -1.745, "band_gap_with_spin_orbit_eV": 0.0, "states_at_fermi_level_with_spin_orbit_per_eV_per_atom": 0.6, "dimensions_of_bonding": 3, "is_polar": false, "nearest_neighbours_Å": {"Cm–Br": 2.79, "Rb–Br": 3.72}, "neighbours": {"Rb": "12 Br (3 at 3.72, 3 at 3.75 and 6 at 3.78 Å) [RbBr₁₂ anticuboctahedron]", "Cm": "6 Br at 2.79 Å [CmBr₆ octahedron]", "Br": "1 Cm at 2.79 Å and 4 Rb (1 at 3.72, 1 at 3.75 and 2 at 3.78 Å)"}}, "structure": {"cell": {"a": 7.551, "c": 6.23}, "sites": [["Rb", "2d", "1/3", "2/3", 0.2487], ["Cm", "1a", 0, 0, 0], ["Br", "6i", 0.1755, 0.8245, 0.7458]], "relaxed_in": "r²SCAN+rVV10", "before_relaxation": {"source": "a guess, made by putting other elements into a structure that a learned potential had relaxed, and scaling its cell", "space_group": "P-3m1", "cell": {"a": 7.746, "c": 6.159}, "sites": [["Rb", "2d", "1/3", "2/3", 0.2579], ["Cm", "1a", 0, 0, 0], ["Br", "6i", 0.1694, 0.8306, 0.7596]]}}, "notes_on_the_results": {"notes": ["The formation energy is relative to bcc Rb, antiferromagnetic distorted double hcp Cm and solid Br₂.", "Another structure of this formula, one built by analogy with a form of Rb₂UBr₆, in space group P4/mnc, lies 6 meV per atom below the crystal. That structure has a formation energy of −1.748 eV per atom and 34.6 Å³ per atom, and is listed with 18 atoms in its primitive cell. On its own mesh of k-points, that structure's gap is zero in r²SCAN+rVV10 (a full calculation may find another magnetic order, and a gap that differs by about 1 eV).", "r²SCAN puts the filled 5f levels of curium too high and the empty ones too low, which can close a gap, and then makes its magnetic order unreliable. Such salts are usually insulators, so the real crystal may well have a gap.", "r²SCAN+rVV10 can choose the wrong magnetic order in a metal.", "The lowest mixture of other formulas isn't listed, since one of its compounds is held out so that predictions can be checked on it. It counts in the hull as any other does."]}, "run_times": {"relaxation_and_ground_state": ["r²SCAN+rVV10 single point, 4 runs (9 atoms, spin-polarised): from 36 s (144 k-points, light settings) to 59 s (36 k-points) on 4 vCPUs (Intel Xeon), summing to 3.2 min.", "r²SCAN+rVV10 single point, 9 runs (spin-polarised): from 14 s (18 atoms, 75 k-points, light settings) to 2.6 min (36 atoms, 96 k-points) on 16 vCPUs (Intel Xeon), summing to 7.5 min.", "r²SCAN+rVV10 relaxation, 3 runs (spin-polarised): from 1.7 min (9 atoms, 150 k-points, 9 steps) to 11 min (36 atoms, 96 k-points, 5 steps) on 16 vCPUs (Intel Xeon), summing to 15 min.", "r²SCAN+rVV10 single point with band energies, 2 runs (9 atoms, 384 k-points, spin-polarised): 36 s (bands at 116 k-points) and 38 s (bands at 12 k-points) on 16 vCPUs (Intel Xeon).", "r²SCAN+rVV10 single point with density of states (9 atoms, 80 k-points, 640-point k-mesh for the density of states, spin-polarised): 25 s on 16 vCPUs (Intel Xeon).", "r²SCAN+rVV10+SOC single point with density of states (9 atoms, 80 k-points, 640-point k-mesh for the density of states): 2.5 min on 16 vCPUs (Intel Xeon).", "Together these used 7.2 vCPU-hours."]}}